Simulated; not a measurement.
{"formula": "Sc3CoRh2", "space_group": "P4/mmm", "property": "orbital make-up of the electronic states", "method": {"name": "r²SCAN, with Löwdin's projections of the states", "program": "our DFT code", "known_error": "In our tests on 61 crystals, our DFT code and VASP agreed within 0.05 eV on a centre and 1 point on a share nine times in ten, but another choice of orbitals often changes a share by 10 to 60% of itself, and typically moves a centre by 0.1 eV, or by 0.3 for an early metal's d and 0.7 for a metal's p."}, "notes": ["Our DFT code projects the states on free atoms' orbitals, made orthogonal by Löwdin's method, and our own script averages over energy, so counts and shares are approximate.", "A shell's centre is the mean energy of the middle 80% of its filled states, over all its element's atoms, and its marks are the means around their 10% and 90% points. Its count includes its share of the bonds, so a formally empty shell has one too.", "Energies are from the Fermi level, and states are counted down to −12 eV, or −17 for Sc 3d. A shell may have gaps between its marks, so its centre is a mean and needn't be a level. Weight in a distant band can pull a mark far out, and the centre too.", "Densities of states are of both spins, and are converged to about 5%, except beside narrow peaks and in dips. Those at the Fermi level are averaged over about 0.1 eV, so beside a steep edge they take in its tail.", "The rest of the states lies in shells that aren't named, such as most elements' outer s, or in no orbital, as between the atoms. Most metals' empty p shells aren't projected on, so their neighbours' counts and shares take in part of that weight.", "The d shell of Sc is wide enough to take in part of the neighbours' states, so its weight in the filled states and at the Fermi level can be too high.", "The remaining notes are on the crystal's structure and ground state.", "r²SCAN can give a metal moments that are too large, or that the real one lacks, and can choose the wrong order."], "structure": {"cell": {"a": 3.184, "c": 9.593}, "sites": [["Sc", "1a", 0, 0, 0], ["Sc", "2g", 0, 0, 0.339], ["Co", "1d", 0.5, 0.5, 0.5], ["Rh", "2h", 0.5, 0.5, 0.168]], "relaxed_in": "r²SCAN", "starting_structure": "a calculated one from the Alexandria database"}, "values": {"filled_shells": {"Sc 3d": {"electrons_per_atom": 1.8, "centre_eV": -2.29, "lower_mark_eV": -3.9, "upper_mark_eV": -0.6}, "Co 3d": {"electrons_per_atom": 7.9, "centre_eV": -1.86, "lower_mark_eV": -3.1, "upper_mark_eV": -1.0}, "Rh 4d": {"electrons_per_atom": 8.4, "centre_eV": -2.79, "lower_mark_eV": -3.9, "upper_mark_eV": -1.6}}, "states_at_the_fermi_level_per_eV_per_atom": 0.31, "mean_states_per_eV_per_atom_in_ranges_from_the_fermi_level": {"−1.5 to 0 eV": 0.74, "−0.3 to 0 eV": 0.28, "0 to 0.3 eV": 0.31, "0 to 1.5 eV": 0.61}, "shares_at_the_fermi_level_percent": {"Sc 3d": 39, "Rh 4d": 21, "Co 3d": 10, "the rest": 31}, "states_at_the_fermi_level_per_eV_per_atom_of_its_element": {"Sc 3d": 0.24, "Co 3d": 0.18, "Rh 4d": 0.19}}, "ground_state": {"method": "r²SCAN", "program": "our DFT code", "energy_above_hull_meV_per_atom": 0, "magnetic_order": "ferromagnetic"}, "notes_on_the_results": {"notes": ["Within 1.5 eV of the Fermi level the density of states, per eV and atom and averaged over about 0.1 eV, is highest (1.27) at −1.30 eV. Within 1.5 eV of the Fermi level it is lowest (0.26) at −0.15 eV."]}, "run_times": {"this_property": ["Our DFT code, r²SCAN single point with density of states (6 atoms, 484 k-points, 3,087-point k-mesh for the density of states, spin-polarised): 27 s on 16 vCPUs (AMD EPYC)."]}}